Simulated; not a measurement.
{"formula": "ScMg2HfPd4", "space_group": "R-3m", "property": "relaxed structure and formation energy", "method": {"name": "r²SCAN", "program": "dft", "known_error": "On alloys and other crystals with few anions or none in our tests, it missed measured formation enthalpies by 0.05 eV per atom and volumes by 1.5% on average. Its competing phases and elements may have used any of our builds. Put on one zero, their energies agreed within 0.13 meV per atom in nine of ten, but about one magnetic run in fifty ended in another state."}, "notes": ["A learned potential took the relaxation's first steps, and DFT finished it. No distortion of lower symmetry was looked for, except any that an order of spins or orbitals brings, so the crystal may be unstable against one.", "The values with spin–orbit coupling rest on a further run, with no atom moved. All the others leave it out.", "The hull is built from a list of measured and predicted phases of these elements, in the same method. Most of those were relaxed by a learned potential and then loosely by DFT, which in a few left the potential's cell as it was.", "In our tests the cohesive energies of 22 transition metals missed by 0.4 eV per atom on average, and a compound carries its elements' errors in proportion.", "The states at the Fermi level are averaged over about 0.1 eV.", "A label such as Pd1 counts that element's sites, in the structure's order.", "Our list of phases has no other structure of this formula, so none was compared."], "structure": {"cell": {"a": 4.58, "c": 22.39}, "sites": [["Sc", "3a", 0, 0, 0], ["Mg", "6c", 0, 0, 0.2511], ["Hf", "3b", 0, 0, 0.5], ["Pd", "6c", 0, 0, 0.1271], ["Pd", "6c", 0, 0, 0.3766]], "relaxed_in": "r²SCAN", "before_relaxation": {"source": "a calculated one from the Alexandria database", "space_group": "R-3m", "cell": {"a": 4.594, "c": 22.684}, "sites": [["Sc", "3a", 0, 0, 0], ["Mg", "6c", 0, 0, 0.2513], ["Hf", "3b", 0, 0, 0.5], ["Pd", "6c", 0, 0, 0.127], ["Pd", "6c", 0, 0, 0.3771]]}}, "values": {"formation_energy_eV_per_atom": -0.773, "energy_above_hull_meV_per_atom": 0, "cohesive_energy_eV_per_atom": 4.55, "band_gap_eV": 0.0, "states_at_fermi_level_per_eV_per_atom": 0.6, "unenhanced_sommerfeld_coefficient_mJ_per_K2_per_mol_of_atoms": 1.41, "density_g_per_cm3": 8.55, "volume_Å3_per_atom": 16.94, "magnetic_order": "none", "formation_energy_with_spin_orbit_eV_per_atom": -0.772, "band_gap_with_spin_orbit_eV": 0.0, "states_at_fermi_level_with_spin_orbit_per_eV_per_atom": 0.59, "dimensions_of_bonding": 3, "is_polar": false, "nearest_neighbours_Å": {"Hf–Pd": 2.76, "Mg–Pd": 2.78, "Sc–Pd": 2.82}, "neighbours": {"Sc": "8 Pd (6 at 2.82 and 2 at 2.85 Å) and 6 Mg at 3.22 Å", "Mg": "8 Pd (4 at 2.78, 1 at 2.81 and 3 at 2.83 Å), 3 Sc at 3.22 Å and 3 Hf at 3.25 Å", "Hf": "8 Pd (2 at 2.76 and 6 at 2.79 Å) and 6 Mg at 3.25 Å", "Pd1": "4 Mg (1 at 2.78 and 3 at 2.83 Å), 3 Hf at 2.79 Å, 1 Sc at 2.85 Å and 6 Pd (3 at 3.18 and 3 at 3.24 Å)", "Pd2": "1 Hf at 2.76 Å, 4 Mg (3 at 2.78 and 1 at 2.81 Å), 3 Sc at 2.82 Å and 6 Pd (3 at 3.24 and 3 at 3.28 Å)"}, "lowest_mixture_of_other_formulas": [{"formula": "ScMgPd2", "space_group": "Fm-3m", "share_of_atoms": 0.5, "formation_energy_eV_per_atom": -0.831, "structure_is_from": "the Materials Project"}, {"formula": "MgHfPd2", "space_group": "Fm-3m", "share_of_atoms": 0.5, "formation_energy_eV_per_atom": -0.71, "structure_is_from": "the Materials Project"}], "energy_above_that_mixture_meV_per_atom": -2}, "notes_on_the_results": {"notes": ["The formation energy is relative to hcp Sc (ferromagnetic in r²SCAN, unlike the real metal; the moments lower that metal by about 40 meV per Sc atom), hcp Mg, hcp Hf and fcc Pd (ferromagnetic in r²SCAN, unlike the real metal; the moments lower that metal by about 10 meV per Pd atom).", "The relaxed crystal is itself among the listed phases, one from Alexandria.", "No lower state came from starting with parallel spins."]}, "run_times": {"relaxation_and_ground_state": ["The learned potential PET-MAD, first guess at the structure, which DFT may not use (8 atoms): 11 s on 4 vCPUs (AMD EPYC).", "r²SCAN single point, 5 runs (8 atoms): from 10 s (64 k-points, spin-polarised) to 17 s (864 k-points) on 4 vCPUs (AMD EPYC), summing to 63 s.", "r²SCAN relaxation (8 atoms, 256 k-points, 5 steps): 23 s on 4 vCPUs (AMD EPYC).", "r²SCAN single point with band energies (8 atoms, 392 k-points, bands at 154 k-points): 28 s on 4 vCPUs (AMD EPYC).", "r²SCAN single point with density of states (8 atoms, 196 k-points, 1,568-point k-mesh for the density of states): 23 s on 4 vCPUs (AMD EPYC).", "r²SCAN+SOC single point with density of states (8 atoms, 196 k-points, 1,568-point k-mesh for the density of states): 24 s on 16 vCPUs (AMD EPYC).", "Together these used 16 vCPU-minutes."]}}